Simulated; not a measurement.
{"formula": "Sr2Cu4Sb3As", "space_group": "P-4m2", "property": "Mössbauer parameters", "of": {"nucleus": "121Sb"}, "method": {"name": "r²SCAN", "program": "dft", "known_error": "In our tests its isomer shifts missed 16 measured ones by 0.5 mm/s on average, and its quadrupole couplings missed 83 measured ones of various elements, three of them Sb's, by 10% in the median."}, "notes": ["The parameters are for atoms at rest. Velocities are for the γ ray of 37.13 keV. The coupling is eQVzz, for the ground level's tabulated quadrupole moment Q of −543 mb (Stone, IAEA, INDC(NDS)-0833, 2021). A site's number counts its element's sites in the structure's order.", "The isomer shift is against InSb, from the density at the nucleus by a straight line that is fitted to the measured shifts of 16 sites. In our tests that line put InSb itself at +0.47 mm/s, and not at zero. How well it ranks similar crystals hasn't been tested.", "Spin–orbit coupling is left out, which can move the gradients at and beside Sb. In our tests it moved some heavy elements' by next to nothing, and Bi's in Bi₂Se₃ by over half."], "caution": "Some of these results are doubtful; see the notes after them.", "structure": {"cell": {"a": 4.498, "c": 10.612}, "sites": [["Sr", "2g", 0, 0.5, 0.2478], ["Cu", "1a", 0, 0, 0], ["Cu", "1b", 0.5, 0.5, 0], ["Cu", "2g", 0, 0.5, 0.6239], ["Sb", "1c", 0.5, 0.5, 0.5], ["Sb", "2g", 0, 0.5, 0.8674], ["As", "1d", 0, 0, 0.5]], "relaxed_in": "r²SCAN", "starting_structure": "a calculated one from the Alexandria database"}, "values": {"sites": {"Sb1": {"isomer_shift_mm_per_s": -0.72, "quadrupole_coupling_mm_per_s": 11.98, "Vzz_1e21_V_per_m2": -27.3, "asymmetry": 0, "Vzz_axis": "along c"}, "Sb2": {"isomer_shift_mm_per_s": 1.79, "quadrupole_coupling_mm_per_s": 0.28, "Vzz_1e21_V_per_m2": -0.63, "asymmetry": 0.39, "Vzz_axis": "at right angles to c"}}, "mean_isomer_shift_mm_per_s": 0.95}, "ground_state": {"method": "r²SCAN", "program": "dft", "energy_above_hull_meV_per_atom": 16, "magnetic_order": "none"}, "notes_on_the_results": {"notes": ["At Sb2, a coarser mesh of k-points changes the quadrupole coupling by 0.07 mm/s.", "By Löwdin's projections, Sb1's valence shell holds 1.65 s and 3.59 p electrons, of which the p orbital along the axis of Vzz holds 1.39 electrons, and the two across it 1.10 each on average; Sb2's valence shell holds 1.54 s and 4.05 p electrons, of which the p orbital along the axis of Vzz holds 1.35 electrons, and the two across it 1.35 each on average. These counts move charge from anions to cations, so they compare only between sites with like neighbours, and to about 0.03 electron. In our tests such counts followed large changes of a gradient, but not always those of about 10%. In a few test crystals an s electron was worth about −19 mm/s of shift, and a p electron +1."]}, "run_times": {"this_property": ["r²SCAN single point with electric field gradients (10 atoms, 1,960 k-points): 38 s on 16 vCPUs (AMD EPYC).", "r²SCAN single point with electric field gradients (10 atoms, 864 k-points): 94 s on 4 vCPUs (AMD EPYC).", "r²SCAN single point (10 atoms, 384 k-points): 59 s on 4 vCPUs (AMD EPYC).", "Together these used 20 vCPU-minutes."]}}